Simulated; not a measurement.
{"formula": "V3WCr", "space_group": "C2/m", "property": "optical response and colour of a metal", "method": {"name": "r²SCAN", "program": "dft", "known_error": "In our tests on 21 metals, its reflectance near 633 nm missed the measured one by 4 percentage points in the median, but by 19 to 28 in copper, TiN and AuAl₂, and in an earlier test by 38 in VN."}, "notes": ["The spectrum is that of independent particles, without local fields or spin–orbit coupling. The free electrons' damping isn't calculated, but taken as 0.1 eV. The transitions between bands are smeared by 0.1 eV, and their lifetimes, which would smooth peaks and dips, are left out.", "A reflectance is a flat surface's at normal incidence, and the colour is that of its mirror reflection in daylight. They and ε are means over polarisations. The film is free-standing and has that mean ε, and the sunlight is AM1.5G. The sphere is far smaller than the wavelength, and a value for a range is a mean over photon energy. The dip is the lowest clear local minimum from 390 to 750 nm, and its place is only rough.", "The lowest plasmon is taken as the first energy at which ε₁ rises through zero with an ε₂ under 2, or under 5 if that zero is sharp. The strongest peak of energy loss can lie far higher. Over 8 eV ε₁ often grazes zero, so the plasmon can be many eV wide, and another zero could have counted. Its energy hasn't been tested against measurement.", "The remaining notes are on the crystal's structure and ground state.", "r²SCAN puts the magnetic metals Cr, Fe and Co too low in energy beside many of their compounds, so one that has been made can seem unstable, most of all where that element is among its competing phases."], "structure": {"cell": {"a": 15.203, "b": 2.988, "c": 6.006, "beta": 101.79}, "sites": [["V", "4i", 0.1033, 0, 0.0521], ["V", "4i", 0.3005, 0, 0.1554], ["V", "4i", 0.3017, 0, 0.6453], ["W", "4i", 0.4995, 0, 0.2547], ["Cr", "4i", 0.1027, 0, 0.5518]], "relaxed_in": "r²SCAN", "starting_structure": "a calculated one from the Alexandria database"}, "values": {"unscreened_plasma_energy_of_free_electrons_eV": 6.2, "least_unscreened_plasma_energy_over_polarisations_eV": 5.43, "polarisation_of_plasmon_and_onset": "in the direction in which the crystal conducts best", "lowest_plasmon_eV": 11.74, "interband_onset_eV": null, "reflectance_percent": {"450 nm": 55, "550 nm": 57, "633 nm": 58, "650 nm": 58}, "permittivity_at_633_nm": {"ε1": 1.1, "ε2": 27}, "dip_in_reflectance": {"wavelength_nm": 420, "reflectance_percent": 54}, "interband_ε2": {"0.5 eV": 71, "0.75 eV": 33, "1 eV": 27, "1.25 eV": 26, "1.5 eV": 28, "2 eV": 26, "3 eV": 23, "5 eV": 13}, "colour_CIELAB": {"L*": 80, "a*": 0, "b*": 2, "C*": 2}, "sunlight_absorbed_by_an_opaque_piece_percent": 36, "daylight_through_a_10_nm_film_percent": 16, "width_of_hyperbolic_range_eV": 0.0, "absorption_of_a_small_sphere_in_water_um2_per_um3": {"400 to 700 nm": 10, "700 to 1350 nm": 4.6}, "mean_interband_ε2_from_800_to_2500_nm": 32}, "ground_state": {"method": "r²SCAN", "program": "dft", "energy_above_hull_meV_per_atom": 50, "magnetic_order": "none"}, "notes_on_the_results": {"notes": ["The free electrons' plasma energy is 6.20 eV (6.6 along b, 6.5 at 4° from c and 5.4 nearly perpendicular to the bc plane). The plasmon is given for light polarised in the direction in which the crystal conducts best. That polarisation's ε₁ first rises through zero at 1.78 eV, but with an ε₂ of 27 that is too damped to count as a plasmon. The lowest zero that is sharp, or has little loss, is the plasmon at 11.74 eV.", "For light polarised in the direction in which the crystal conducts best, the ε₂ of the transitions between bands is already over 1 at 0.3 eV, the lowest energy that is looked at, so no onset is given. A clear window, in which it stays under 1 just above the plasmon, is looked for only where the plasmon lies under 5 eV.", "The absorption of a small sphere of it in water has no strong, clear peak between 0.5 and 5 eV, but rises to 29 μm² per μm³ by 5 eV. The sphere's plasmon needs ε₁ near −3.5 and a small ε₂.", "From 1.65 eV to 1.86 eV, ε₁ is negative for one polarisation and positive for another, and that is the widest of several such stretches. But to count as hyperbolic it has to be larger in size than ε₂ in both, and no such range is 0.05 eV wide. Within that stretch it comes nearest at 1.75 eV, where ε is −0.79 + 27i nearly perpendicular to the bc plane and 0.75 + 28i at 8° from c."]}, "run_times": {"this_property": ["r²SCAN single point with independent-particle optics (10 atoms, 480 k-points, 240-point k-mesh for the optics, 163 bands, k·p interpolation between the k-points): 65 s on 16 vCPUs (AMD EPYC)."]}}